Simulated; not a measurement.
{"formula": "Bi4Ti3O12", "space_group": "Aea2", "property": "point defect", "of": {"defect": "O vacancy", "site": ["O", "8b", 0.0578, 0.1801, 0.4408]}, "method": {"name": "DD-RSH-CAM supercell at one k-point, with the atoms held where r²SCAN left them after a search in PBEsol, and corrected for its size", "program": "VASP 6.6.1, with our DFT code for the band gap and the permittivities, and pydefect 0.10.1 for the correction", "known_error": "Seven anion vacancies' levels were 0.2 eV from measured ones on average."}, "notes": ["The remaining notes are on the crystal's structure and ground state.", "With spin–orbit coupling a gap in r²SCAN is usually too narrow, so it needn't be nearer the real one than the gap without."], "caution": "Some of these results are doubtful; see the notes after them.", "values": {"host_band_gap_eV": 4.4, "stable_charges": [2, 0], "further_charges_may_be_stable": true, "transition_levels": [{"charges": "+2/0", "above_valence_band_eV": 3.35, "below_conduction_band_eV": 1.05}]}, "structure": {"cell": {"a": 5.425, "b": 33.003, "c": 5.478}, "sites": [["Bi", "8b", 0.0006, 0.0662, 0], ["Bi", "8b", 0.023, 0.2114, 0.0219], ["Ti", "4a", 0, 0, 0.4551], ["Ti", "8b", 0.002, 0.3723, 0.9498], ["O", "8b", 0.0578, 0.1801, 0.4408], ["O", "8b", 0.0701, 0.4416, 0.9042], ["O", "8b", 0.2059, 0.3766, 0.6389], ["O", "8b", 0.2272, 0.11, 0.7009], ["O", "8b", 0.2387, 0.2501, 0.7443], ["O", "8b", 0.2454, 0.0092, 0.1687]], "relaxed_in": "r²SCAN", "starting_structure": "a calculated one from the Materials Project"}, "ground_state": {"method": "r²SCAN", "program": "our DFT code", "energy_above_hull_meV_per_atom": 0, "magnetic_order": "none"}, "notes_on_the_results": {"notes": ["By its imaginary polar vibration the perfect crystal would distort at 0 K, and these numbers are for the undistorted form.", "Charges from +2 to 0 were calculated, in a supercell of 152 atoms whose images lie 11.0 Å apart. There, at one mean-value k-point, away from Γ, VASP relaxed seven defect structures with PBEsol, and then, with r²SCAN, the best at each charge that the defect held. A relaxation stops, often at its first step in the second functional, once it is predicted to gain under 4 meV more in the first or 8 meV in the second, and that gain is counted. One that runs out of steps may have up to 50 meV left. The size correction (after Kumagai and Oba) uses a static permittivity taken as 49 to 120 by axis. In our DFT code's perturbation theory with r²SCAN a polar vibration is imaginary, at 54i cm⁻¹, so the crystal has no static permittivity of its own, and that vibration is taken as real and very soft. Of three sites it is on the one that is lowest at a charge of +2, by 0.11 and 0.24 eV in PBEsol. Its other charges were started only there, and on another site its levels may differ. Of the six sites that O has, only three were calculated.", "VASP then ran DD-RSH-CAM on four of the defect's structures and on the perfect cell, with the atoms held. Those are the states that were stable in r²SCAN or might become so, and the hybrid hasn't tested any other charge. The valence-band top is the perfect cell's highest level, moved by r²SCAN's step from its k-point to the true top, and the gap of 4.4 eV is DD-RSH-CAM's by our DFT code. These values leave out spin–orbit coupling, which narrows the ground state's gap by 0.19 eV. DD-RSH-CAM's share of exact exchange falls from 100% at short range to 16% at long range, which is the inverse of the crystal's electronic permittivity, and is half way between at 0.3 Å. Where a band edge is made of d levels whose shell isn't full, DD-RSH-CAM's gap can be far too wide: by 1 to 3 eV in the monoxides from MnO to NiO (Liu et al., 2020, J. Phys.: Condens. Matter 32, 015502). In our tests it is 0.7 eV too wide in TiO₂, whose shell is empty, and in LiCoO₂, whose cobalt has no moment, it is 6.5 eV where HSE06 gives 4.2.", "As the Fermi level rises through the gap, the defect's charge goes from +2 to 0. (+2/0) lies 3.35 eV above the valence-band top and 1.05 eV below the conduction-band bottom. It takes more than one electron at once, but there the charge +1 lies 0.05 eV higher, so near that a negative U isn't shown. No negative state was found to be stable in the gap.", "Counting from the valence-band top, the study from r²SCAN's energies, in HSE06's gap of 3.9 eV, has (+2/0) at 2.99 eV. That puts (+2/0) 0.88 eV below HSE06's conduction-band bottom.", "At a charge of +2, its nearest Ti (at first 1.76 Å away) moves about 0.4 Å outwards. At a charge of 0, its nearest Ti (at first 1.76 Å away) moves about 0.2 Å outwards.", "At a charge of +2, DD-RSH-CAM leaves a force of 1.1 eV/Å, net of any in the perfect cell, on an atom, so that state might gain up to some tenths of an eV by relaxing.", "No run was made at a negative charge, since the search stops where PBEsol shows no level of the defect's own for more electrons, so such a state isn't ruled out.", "The remaining notes are on the crystal's structure and ground state.", "The ground state's band edges weren't searched for again with spin–orbit coupling, so its gap with that may be too wide.", "Without spin–orbit coupling, a wide gap in r²SCAN of an oxide of Bi is typically within about 10% of the measured edge of absorption."]}, "run_times": {"this_property": ["Our DFT code, r²SCAN DFPT permittivity and Born charges with their ground state (38 atoms, 30 k-points, further k-points of its own for the field's response): 97 s on 16 vCPUs (AMD EPYC).", "Our DFT code, RPA@r²SCAN dielectric matrix at one q-point with its ground state (38 atoms, 4 k-points, 2,046 empty bands, 150 eV screening cutoff): 3.3 min on 16 vCPUs (Intel Xeon).", "Our DFT code, DD-RSH-CAM single point (38 atoms, 36 k-points): 4.7 min on 32 vCPUs (Intel Xeon).", "Our DFT code, DD-RSH-CAM's screened stand-in single point with band energies (38 atoms, 36 k-points, bands at 3 k-points): 5.3 min on 32 vCPUs (Intel Xeon).", "Our DFT code, r²SCAN single point (38 atoms, 36 k-points): 40 s on 4 vCPUs (Intel Xeon).", "Our DFT code, HSE06 single point with band energies (38 atoms, 36 k-points, bands at 3 k-points): 3.5 min on 32 vCPUs (Intel Xeon).", "Our DFT code, r²SCAN single point with band energies (38 atoms, 60 k-points, bands at 4 k-points): 37 s on 16 vCPUs (Intel Xeon).", "Our DFT code, r²SCAN DFPT Γ-point phonons, permittivity and Born charges with their ground state (38 atoms, 30 k-points, further k-points of its own for the field's response): 5.8 min on 16 vCPUs (AMD EPYC).", "pydefect, finite-size charge corrections, 14 runs: 2 to 12 s each on 4 vCPUs, summing to 51 s.", "Its runs, timed or not, include those on the perfect crystal, and the semilocal search for the defect's structures."]}}